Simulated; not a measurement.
{"material": "amorphous SiO₂/largely crystalline HfO₂ with an oxide layer of 75% Li and 25% Al", "family": "dipole layers between amorphous silica and largely crystalline hafnia", "design": {"dopant": "Al", "codopant": "Li", "share": 75}, "added_cations_1e14_per_cm2": {"Al": 1.81, "Li": 5.44}, "method": "Learned potentials made this structure. NEP89 quenched the two films, and PET-MAD relaxed them, and then, with every mass set to 25 u, melted the middle of the stack at 5000 K, held it at 3200 K for 4.5 ps, cooled it to 1400 K in 9 ps and then to 100 K, and relaxed it. r²SCAN at 500 eV (PAW, Γ point, dipole correction) then relaxed it for up to 12 steps, towards 0.12 eV/Å. Atoms tagged 0 stayed where the potentials put them, and those tagged 2 moved as one body. The undoped stacks' and crystalline oxides' values were calculated beforehand in the DFT code, with the same PAW files. A threshold shift is the vacuum step of a blank, which is the same stack with a layer of HfO₂, less this stack's.", "check_against_measurements": "This method missed its check: for six elements, differences between mean shifts were 0.32 V off, where 0.25 was allowed and predicting no change gives 0.44. That supports a large change's direction, and not its size. The other quantities are unchecked. Measured with Al alone, in other stacks: +40 mV for each 10¹⁴/cm² (Suarez-Segovia et al., IEEE Electron Device Letters), and +0.12 V for 0.56 nm of its oxide (Zheng et al., IEEE Transactions on Electron Devices, 2022). No measured shift was compared for Li.", "limits": "There is no silicon channel, gate metal or fixed charge, and the layer was put at the interface by hand. The potentials have no explicit long-range electrostatics. PET-MAD's energies favour large dipoles more than r²SCAN's do, so it probably exaggerates differences between layers. The slab's free faces can set its gap. The melt's height is fixed by an assumed volume for each oxide, which the added thickness mostly repeats.", "note": "This is one small glass. Its step scatters from glass to glass by 0.6 to 1.2 V, depending on the layer, so only the mean of many is a prediction. A state's shares are as the DFT code divides it among the atoms, and another division would give other shares.", "zero_of_the_shifts": "The blank only adds HfO₂ to HfO₂, which should shift nothing, yet its vacuum step lies 0.26 ± 0.05 V from that of the stack with no layer, for an unknown cause. So the zero of these shifts is unsure by about that much, and those from the blank were mostly more negative than the measured ones.", "threshold_shift_of_all_cells_V": {"mean": -0.633, "standard_error": 0.081, "cells": 126, "mean_from_the_stack_with_no_layer": -0.372}, "r2SCAN": {"vacuum_step_hafnia_less_silica_eV": -0.047, "slab_gap_eV": 4.323, "highest_filled_state_shares": {"Si": 0.0, "O": 0.95, "Hf": 0.05, "Al": 0.0, "Li": 0.0}, "lowest_empty_state_shares": {"Si": 0.28, "O": 0.68, "Hf": 0.01, "Al": 0.0, "Li": 0.03}, "threshold_shift_V": -1.219, "largest_force_left_eV_per_angstrom": 0.082, "dopants": {"Al": {"effective_coordination_number": 3.98, "oxygen_bond_angstrom": 1.78, "share_of_its_oxygens_on_Si": 0.62, "share_of_its_oxygens_on_Hf": 0.5}, "Li": {"effective_coordination_number": 3.05, "oxygen_bond_angstrom": 1.95, "share_of_its_oxygens_on_Si": 0.58, "share_of_its_oxygens_on_Hf": 0.58}}, "Si_O_Si_bridges": 41, "oxygens_on_one_Si": 14, "O_O_bonds": 0}, "structure_from_the_learned_potentials": {"cell_angstrom": [10.5, 10.5, 28.0], "elements": "Si O Si O O O O O O Si O O Si O O O Si O O O Si O O O Si O O O O O Si O Si Si Si Si Si Si O O O O O Si Si O O O Si O O Si O Si Si O O Si O Si O O O O Si O O O O O Si O O O O Hf O O O O Hf O O Hf O Hf Hf O O O O O Hf O Hf O Hf O Hf Hf Hf O Hf O Hf O Hf O Hf O O Hf O O Hf O Hf O O O O O O Hf Hf Hf Hf O O O O Hf O O O O O O O O O Hf O O O Al O Li Li O Li O Li O Li Al O Li", "tags": "11010110011110111000000011111010111100011100100100101001100110111001000112222112122212121111211211121212221122211211221112111221122222221111221211111111111111", "positions_angstrom": [[1.78, 4.32, 14.053], [7.029, 3.662, 12.666], [9.562, 9.841, 6.65], [0.2, 7.893, 11.628], [8.583, 8.67, 6.042], [3.87, 7.243, 12.07], [1.37, 4.039, 12.469], [3.155, 3.699, 8.206], [9.185, 4.072, 5.946], [4.4, 7.023, 10.613], [3.894, 0.4, 10.347], [0.744, 10.093, 13.016], [7.217, 7.719, 9.899], [2.905, 9.26, 7.938], [4.266, 8.366, 9.746], [5.794, 3.228, 10.026], [3.181, 9.537, 9.578], [1.441, 1.63, 7.641], [7.373, 2.01, 6.125], [2.531, 6.176, 7.655], [7.741, 3.559, 6.577], [5.068, 5.57, 7.935], [2.299, 7.861, 5.715], [6.284, 1.317, 8.397], [3.689, 0.964, 11.995], [1.21, 3.033, 9.927], [10.04, 10.397, 10.709], [6.017, 6.697, 10.408], [8.169, 0.356, 12.436], [8.574, 0.166, 7.667], [7.405, 9.402, 12.318], [7.752, 3.458, 8.232], [5.736, 8.376, 14.536], [7.002, 2.526, 9.323], [5.505, 3.312, 13.185], [9.086, 1.074, 11.271], [7.122, 0.737, 7.14], [2.515, 6.272, 6.038], [0.587, 4.054, 7.661], [3.442, 10.462, 13.212], [4.9, 1.968, 12.424], [3.599, 5.715, 10.018], [2.121, 0.061, 5.737], [1.067, 1.28, 6.072], [9.301, 7.14, 11.878], [4.037, 5.784, 5.561], [10.129, 0.573, 5.738], [1.87, 9.39, 10.481], [3.575, 5.255, 8.49], [0.416, 9.106, 7.162], [0.294, 4.1, 14.79], [7.108, 8.424, 6.741], [2.966, 1.052, 16.532], [5.492, 5.781, 6.375], [1.964, 9.177, 6.612], [7.066, 9.118, 10.744], [6.088, 9.315, 13.231], [1.657, 3.068, 8.377], [7.347, 8.009, 8.301], [1.116, 2.776, 11.525], [8.44, 8.223, 12.817], [6.373, 9.893, 6.582], [5.401, 6.818, 14.182], [2.261, 1.72, 11.828], [0.635, 9.458, 11.534], [0.985, 2.749, 5.363], [1.237, 5.369, 5.49], [8.16, 1.815, 10.21], [6.233, 7.219, 6.109], [6.572, 4.59, 6.049], [0.334, 4.105, 6.06], [9.345, 5.779, 12.692], [10.07, 2.252, 11.942], [2.399, 8.162, 20.816], [0.636, 3.229, 22.631], [4.148, 7.048, 21.103], [5.894, 5.642, 20.617], [0.75, 1.721, 19.017], [4.13, 1.378, 18.95], [7.652, 0.422, 22.568], [6.014, 0.598, 18.457], [4.144, 3.233, 22.63], [0.643, 0.42, 22.574], [4.142, 1.798, 21.105], [7.9, 4.765, 15.207], [0.648, 7.046, 21.11], [7.493, 8.206, 17.382], [7.64, 3.232, 22.627], [5.497, 3.228, 14.847], [2.504, 5.738, 14.116], [0.338, 9.956, 18.038], [2.772, 3.212, 14.743], [9.39, 4.381, 22.204], [9.393, 7.665, 16.825], [5.899, 5.468, 18.513], [2.386, 0.385, 20.62], [9.436, 0.91, 18.447], [2.471, 6.737, 16.897], [7.517, 3.001, 16.253], [2.39, 4.38, 22.205], [2.304, 0.509, 18.437], [5.892, 2.913, 20.81], [0.813, 8.143, 17.296], [4.141, 5.672, 22.571], [0.638, 1.795, 21.103], [4.154, 8.481, 22.631], [1.98, 0.007, 14.655], [2.721, 9.097, 18.117], [5.893, 4.382, 22.199], [7.648, 8.481, 22.629], [5.899, 8.165, 20.808], [4.121, 7.987, 17.216], [1.657, 3.774, 17.259], [9.391, 5.641, 20.624], [2.383, 5.376, 18.336], [7.206, 4.264, 17.772], [9.401, 9.634, 22.2], [9.402, 8.163, 20.816], [4.247, 4.307, 17.727], [5.618, 9.191, 18.013], [7.983, 10.119, 17.747], [0.653, 8.478, 22.637], [7.158, 8.348, 15.365], [3.984, 2.815, 16.324], [8.777, 4.043, 13.643], [7.643, 1.797, 21.098], [5.901, 9.63, 22.2], [7.537, 6.886, 18.957], [9.421, 2.47, 17.076], [5.896, 0.389, 20.617], [7.639, 5.674, 22.577], [7.648, 7.048, 21.104], [4.145, 0.422, 22.573], [2.389, 2.909, 20.819], [9.397, 0.388, 20.613], [2.384, 5.637, 20.621], [1.383, 8.909, 15.551], [5.862, 1.833, 16.858], [4.096, 6.662, 18.961], [5.849, 6.759, 16.975], [0.642, 5.67, 22.582], [2.4, 9.631, 22.205], [7.619, 1.709, 19.05], [9.39, 2.916, 20.811], [0.755, 6.654, 18.843], [4.023, 6.087, 13.344], [8.557, 6.987, 10.433], [6.007, 4.701, 11.107], [9.671, 0.967, 14.13], [4.663, 4.592, 12.666], [8.915, 7.763, 14.862], [8.484, 2.313, 14.602], [9.323, 5.975, 18.746], [4.49, 8.885, 15.434], [6.446, 5.881, 15.378], [0.476, 2.898, 16.172], [0.663, 1.373, 15.243], [4.599, 1.958, 9.333]]}, "structure_after_r2SCAN": {"cell_angstrom": [10.5, 10.5, 28.0], "elements": "Si O Si O O O O O O Si O O Si O O O Si O O O Si O O O Si O O O O O Si O Si Si Si Si Si Si O O O O O Si Si O O O Si O O Si O Si Si O O Si O Si O O O O Si O O O O O Si O O O O Hf O O O O Hf O O Hf O Hf Hf O O O O O Hf O Hf O Hf O Hf Hf Hf O Hf O Hf O Hf O Hf O O Hf O O Hf O Hf O O O O O O Hf Hf Hf Hf O O O O Hf O O O O O O O O O Hf O O O Al O Li Li O Li O Li O Li Al O Li", "tags": "11010110011110111000000011111010111100011100100100101001100110111001000112222112122212121111211211121212221122211211221112111221122222221111221211111111111111", "positions_angstrom": [[1.884, 4.021, 14.006], [7.122, 3.461, 12.558], [9.562, 9.841, 6.65], [0.223, 7.689, 11.441], [8.583, 8.67, 6.042], [3.862, 7.111, 12.076], [1.425, 3.84, 12.423], [3.155, 3.699, 8.206], [9.185, 4.072, 5.946], [4.404, 6.932, 10.619], [3.954, 0.274, 10.263], [0.73, 9.875, 12.895], [7.22, 7.592, 9.86], [2.905, 9.26, 7.938], [4.275, 8.246, 9.707], [5.846, 3.205, 10.04], [3.218, 9.44, 9.548], [1.441, 1.63, 7.641], [7.373, 2.01, 6.125], [2.531, 6.176, 7.655], [7.741, 3.559, 6.577], [5.068, 5.57, 7.935], [2.299, 7.861, 5.715], [6.284, 1.317, 8.397], [3.735, 0.771, 11.91], [1.221, 2.977, 9.91], [10.039, 10.216, 10.578], [6.015, 6.592, 10.395], [8.208, 0.183, 12.338], [8.574, 0.166, 7.667], [7.463, 9.227, 12.248], [7.752, 3.458, 8.232], [5.829, 8.041, 14.373], [7.038, 2.494, 9.325], [5.592, 3.088, 13.042], [9.115, 0.904, 11.175], [7.122, 0.737, 7.14], [2.515, 6.272, 6.038], [0.587, 4.054, 7.661], [3.493, 10.217, 13.068], [4.97, 1.748, 12.296], [3.571, 5.651, 10.023], [2.121, 0.061, 5.737], [1.067, 1.28, 6.072], [9.338, 6.926, 11.754], [4.037, 5.784, 5.561], [10.129, 0.573, 5.738], [1.906, 9.266, 10.428], [3.575, 5.255, 8.49], [0.416, 9.106, 7.162], [0.396, 3.772, 14.724], [7.108, 8.424, 6.741], [3.074, 0.587, 16.291], [5.492, 5.781, 6.375], [1.964, 9.177, 6.612], [7.101, 8.989, 10.683], [6.152, 9.098, 13.152], [1.657, 3.068, 8.377], [7.347, 8.009, 8.301], [1.166, 2.593, 11.475], [8.509, 8.036, 12.688], [6.373, 9.893, 6.582], [5.559, 6.495, 13.939], [2.307, 1.523, 11.72], [0.628, 9.266, 11.414], [0.985, 2.749, 5.363], [1.237, 5.369, 5.49], [8.208, 1.722, 10.147], [6.233, 7.219, 6.109], [6.572, 4.59, 6.049], [0.334, 4.105, 6.06], [9.39, 5.572, 12.583], [10.13, 2.046, 11.856], [2.512, 7.637, 20.563], [0.75, 2.703, 22.378], [4.261, 6.523, 20.85], [6.007, 5.116, 20.364], [0.855, 1.223, 18.764], [4.242, 0.889, 18.688], [7.766, -0.104, 22.315], [6.128, 0.098, 18.207], [4.257, 2.707, 22.377], [0.756, -0.106, 22.321], [4.255, 1.272, 20.852], [8.019, 4.397, 15.115], [0.761, 6.52, 20.857], [7.602, 7.714, 17.161], [7.753, 2.706, 22.374], [5.606, 2.942, 14.696], [2.608, 5.44, 14.07], [0.439, 9.468, 17.79], [2.885, 2.871, 14.59], [9.504, 3.856, 21.952], [9.494, 7.207, 16.565], [6.011, 4.992, 18.275], [2.5, -0.14, 20.367], [9.538, 0.41, 18.217], [2.575, 6.265, 16.684], [7.613, 2.559, 16.06], [2.503, 3.855, 21.952], [2.405, 0.017, 18.204], [6.005, 2.388, 20.557], [0.912, 7.658, 17.041], [4.254, 5.147, 22.318], [0.751, 1.27, 20.85], [4.268, 7.955, 22.378], [2.071, -0.373, 14.536], [2.81, 8.616, 17.878], [6.006, 3.857, 21.946], [7.761, 7.956, 22.376], [6.012, 7.64, 20.555], [4.222, 7.505, 17.016], [1.737, 3.321, 17.113], [9.504, 5.116, 20.371], [2.482, 4.913, 18.134], [7.306, 3.751, 17.612], [9.514, 9.108, 21.947], [9.515, 7.638, 20.563], [4.351, 3.837, 17.513], [5.726, 8.687, 17.803], [8.08, 9.618, 17.542], [0.766, 7.953, 22.384], [7.25, 8.001, 15.183], [4.112, 2.364, 16.137], [8.9, 3.77, 13.539], [7.757, 1.272, 20.846], [6.014, 9.105, 21.947], [7.653, 6.374, 18.71], [9.494, 2.013, 16.885], [6.009, -0.137, 20.364], [7.752, 5.148, 22.324], [7.761, 6.523, 20.851], [4.258, -0.104, 22.32], [2.502, 2.384, 20.566], [9.51, -0.137, 20.36], [2.498, 5.112, 20.368], [1.456, 8.469, 15.304], [5.97, 1.34, 16.588], [4.211, 6.183, 18.726], [5.953, 6.272, 16.721], [0.755, 5.145, 22.328], [2.513, 9.105, 21.952], [7.718, 1.21, 18.798], [9.504, 2.39, 20.558], [0.846, 6.168, 18.605], [4.073, 5.836, 13.237], [8.543, 6.789, 10.332], [6.174, 4.651, 11.131], [9.835, 0.64, 13.94], [4.724, 4.358, 12.536], [9.008, 7.441, 14.657], [8.627, 1.997, 14.39], [9.43, 5.444, 18.497], [4.545, 8.469, 15.254], [6.488, 5.424, 15.124], [0.546, 2.493, 16.041], [0.76, 0.993, 15.115], [4.624, 1.945, 9.395]]}, "run_times": ["melt and quench of 2 cells with the learned potential PET-MAD, 64 runs (158 atoms): 1,994 to 8,509 s each on 4 vCPUs (AMD EPYC, Intel Xeon).", "r²SCAN relaxation, 126 runs (158 atoms): 89 to 1,089 s each on 16 vCPUs (AMD EPYC, Intel Xeon).", "HSE06 single point, 4 runs (158 atoms): 384 to 628 s each on 16 vCPUs (AMD EPYC, Intel Xeon)."]}